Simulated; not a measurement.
{"formula": "PtS2", "space_group": "R-3m", "property": "Seebeck coefficient against doping and temperature", "of": {"carriers": "electrons"}, "method": {"name": "Boltzmann equation at a constant relaxation time, on HSE06's bands with spin–orbit coupling, as our own script fitted them to its levels and r²SCAN's", "program": "The DFT code and BoltzTraP2 26.3.1", "known_error": "In our only tests with gaps over 1 eV in r²SCAN, on three oxides and TiCoSb, whose gaps reach 2.2 eV, it fell short of all 14 measured coefficients, typically by a third."}, "notes": ["BoltzTraP2 interpolated the bands from 459 k-points that symmetry leaves distinct, and misses further points near the edges by about 1 meV.", "Each mass is that of one parabolic band with as many electrons and the same conductivity or Seebeck coefficient.", "The values without an axis are for grains of all orientations side by side.", "While one sign of carrier conducts, the coefficient depends on how the relaxation time changes with energy, and not on its length. The second set of values has scattering in proportion to the density of states, which in doped crystals missed measurements by more, nearly always falling short, and sometimes had the wrong sign.", "Doping only moves the Fermi level in the static crystal's bands, which is crude at 10²¹ per cm³. Phonon drag and polarons are left out, and whether the crystal can be so doped or so heated isn't calculated.", "The remaining notes are on the crystal's structure and ground state.", "The gap in r²SCAN+rVV10 is typically 20 to 30% too narrow, by our tests."], "caution": "Some of these results are doubtful; see the notes after them.", "structure": {"cell": {"a": 3.529, "c": 16.569}, "sites": [["Pt", "3a", 0, 0, 0], ["S", "6c", 0, 0, 0.2583]], "relaxed_in": "r²SCAN+rVV10", "starting_structure": "a calculated one from the Open Quantum Materials Database"}, "values": {"net_doping_per_cm3": [1e+18, 1e+19, 1e+20, 1e+21], "seebeck_coefficient_microvolt_per_K": {"300 K": [-587, -390, -205, -75], "600 K": [-695, -497, -303, -133], "900 K": [-753, -555, -358, -174]}, "seebeck_coefficient_with_scattering_by_density_of_states_microvolt_per_K": {"300 K": [-521, -325, -144, -42], "600 K": [-622, -424, -233, -80], "900 K": [-682, -484, -288, -115]}, "seebeck_coefficient_by_axis_microvolt_per_K": {"a": {"300 K": [-587, -390, -206, -76], "600 K": [-696, -498, -304, -134], "900 K": [-754, -556, -360, -176]}, "c": {"300 K": [-586, -388, -204, -74], "600 K": [-692, -494, -300, -130], "900 K": [-748, -550, -354, -170]}}, "conductivity_over_relaxation_time_1e18_per_ohm_m_s": {"300 K": [0.055, 0.55, 5.5, 54], "600 K": [0.054, 0.54, 5.4, 52], "900 K": [0.051, 0.51, 5.1, 49]}, "conductivity_over_relaxation_time_by_axis_1e18_per_ohm_m_s": {"a": {"300 K": [0.06, 0.6, 6.0, 59], "600 K": [0.059, 0.59, 5.9, 57], "900 K": [0.056, 0.56, 5.6, 54]}, "c": {"300 K": [0.045, 0.45, 4.5, 43], "600 K": [0.044, 0.44, 4.3, 41], "900 K": [0.041, 0.41, 4.0, 38]}}, "undoped_seebeck_coefficient_microvolt_per_K": {"900 K": -522}, "undoped_seebeck_coefficient_with_scattering_by_density_of_states_microvolt_per_K": {"900 K": -699}, "undoped_seebeck_coefficient_by_axis_microvolt_per_K": {"a": {"900 K": -495}, "c": {"900 K": -602}}, "undoped_conductivity_over_relaxation_time_1e18_per_ohm_m_s": {"900 K": 0.00058}, "undoped_conductivity_over_relaxation_time_by_axis_1e18_per_ohm_m_s": {"a": {"900 K": 0.00065}, "c": {"900 K": 0.00044}}, "undoped_carriers_of_each_sign_per_cm3": {"900 K": 8300000000000000.0}, "fermi_level_above_the_conduction_band_bottom_eV": {"300 K": [-0.11, -0.05, 0.02, 0.16], "600 K": [-0.28, -0.16, -0.03, 0.14], "900 K": [-0.47, -0.29, -0.11, 0.11]}, "conductivity_mass_in_electron_masses": {"300 K": [0.51, 0.51, 0.51, 0.52], "600 K": [0.52, 0.52, 0.53, 0.54], "900 K": [0.55, 0.55, 0.55, 0.58]}, "seebeck_mass_in_electron_masses": {"300 K": [2.1, 2.1, 2.2, 2.6], "600 K": [2.4, 2.4, 2.4, 2.6], "900 K": [2.5, 2.5, 2.5, 2.6]}, "highest_power_factor_over_relaxation_time_1e10_W_per_m_K2_s": {"300 K": 32, "600 K": 91, "900 K": 150}, "doping_at_that_power_factor_per_cm3": {"300 K": 6e+20, "600 K": 1e+21, "900 K": 1e+21}, "seebeck_coefficient_at_that_power_factor_microvolt_per_K": {"300 K": -98, "600 K": -133, "900 K": -174}, "with_a_coefficient_of_at_least_100_microvolt_per_K": {"highest_power_factor_over_relaxation_time_1e10_W_per_m_K2_s": {"300 K": 32}, "doping_at_that_power_factor_per_cm3": {"300 K": 6e+20}, "seebeck_coefficient_at_that_power_factor_microvolt_per_K": {"300 K": -102}}, "gap_of_these_bands_eV": 1.77}, "ground_state": {"method": "r²SCAN+rVV10", "program": "dft", "energy_above_hull_meV_per_atom": 9, "magnetic_order": "none"}, "notes_on_the_results": {"notes": ["The bands are r²SCAN's, corrected by a fit to HSE06's own levels at 64 k-points. Near the edges the fit misses a point that is left out of it by about 2 meV, on average.", "The bands have a gap of 1.77 eV, against a gap of 1.20 eV in r²SCAN with spin–orbit coupling.", "Within 0.3 eV of their bottom, the conduction bands have minima at a point near k = (0.24, 0.24, 0) (6 valleys) and at a point near k = (0.25, 0, 0.92) (6 valleys, 0.07 eV higher). Here k is in the reciprocal axes of the conventional cell. Valleys with a barrier of under 15 meV between them count as one.", "The undoped values hang on the gap, and the coefficient above all on the assumption that electrons and holes have the same relaxation time. At 900 K they hold only for a perfect crystal, since a real one's defects can outnumber so few carriers. At 900 K the coefficient can be tens of μV/K off, since the sums count no state over 18 kT from the Fermi level. At 300 and 600 K the gap is too wide for the sums to give them.", "The highest power factor is sought among the dopings of 10¹⁷ to 10²¹ per cm³ that give the coefficient the carriers' own sign, and leave the Fermi level within 0.5 eV of the gap. At 600 and 900 K it is still rising at one of those limits. At 300 K its coefficient is under 100 μV/K in size, so the carriers' own conduction of heat would leave a poor thermoelectric.", "The remaining notes are on the crystal's structure and ground state.", "The crystal lies 9 meV per atom above another structure of this formula, a measured one (COD 1541044) in space group P-3m1."]}, "run_times": {"this_property": ["r²SCAN single point, 2 runs (3 atoms): 4 s (196 k-points) and 9 s (784 k-points) on 4 vCPUs.", "r²SCAN single point with band energies, 2 runs (3 atoms, 196 k-points): 4 s (bands at 31 k-points) and 5 s (bands at 100 k-points) on 4 vCPUs (Intel Xeon).", "r²SCAN+SOC single point with band energies, 5 runs (3 atoms, 196 k-points): from 7 s (bands at 16 k-points) to 29 s (bands at 88 k-points) on 4 vCPUs (Intel Xeon), summing to 82 s.", "r²SCAN+SOC single point with band energies (3 atoms, 196 k-points, bands at 266 k-points): 25 s on 16 vCPUs (AMD EPYC).", "Gaussian-process model of a hybrid's correction to the bands, 3 runs: 1 s each on 4 vCPUs (AMD EPYC), summing to 3 s.", "HSE06+SOC single point with band energies, 2 runs (3 atoms, 108 k-points, light settings): 20 s (bands at 20 k-points) and 21 s (bands at 28 k-points) on 16 vCPUs (Intel Xeon).", "BoltzTraP2, band interpolation and Boltzmann transport (3 atoms, 5 bands, 459 irreducible k-points): 12 s on 4 vCPUs (AMD EPYC).", "BoltzTraP2, band interpolation and search for valleys (3 atoms, 5 bands, 459 irreducible k-points): 8 s on 4 vCPUs (AMD EPYC).", "Together these used 26 vCPU-minutes."]}}